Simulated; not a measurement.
{"formula": "Ag3PO4", "space_group": "I-42m", "property": "Seebeck coefficient against doping and temperature", "of": {"carriers": "holes"}, "method": {"name": "Boltzmann equation at a constant relaxation time, on HSE06's bands with spin–orbit coupling, as our own script fitted them to its levels and r²SCAN's", "program": "The DFT code and BoltzTraP2 26.3.1", "known_error": "In our tests on 16 doped crystals with gaps under 1 eV in r²SCAN, it missed 66 measured coefficients by 20 μV/K in the median, and nine in ten by under 70."}, "notes": ["BoltzTraP2 interpolated the bands from 135 k-points that symmetry leaves distinct, and misses further points near the edges by about 1 meV.", "Each mass is that of one parabolic band with as many holes and the same conductivity or Seebeck coefficient.", "The values without an axis are for grains of all orientations side by side.", "While one sign of carrier conducts, the coefficient depends on how the relaxation time changes with energy, and not on its length. The second set of values has scattering in proportion to the density of states, which in doped crystals missed measurements by more, nearly always falling short, and sometimes had the wrong sign.", "Doping only moves the Fermi level in the static crystal's bands, which is crude at 10²¹ per cm³. Phonon drag and polarons are left out, and whether the crystal can be so doped or so heated isn't calculated.", "The remaining notes are on the crystal's structure and ground state.", "r²SCAN puts Cu's and Ag's filled d levels too high, so such a compound's gap is typically 0.8 to 1.5 eV too narrow, and can close."], "caution": "Some of these results are doubtful; see the notes after them.", "values": {"net_doping_per_cm3": [1e+18, 1e+19, 1e+20, 1e+21], "seebeck_coefficient_microvolt_per_K": {"300 K": [653, 456, 266, 108], "600 K": [750, 552, 355, 168], "900 K": [793, 595, 397, 203]}, "seebeck_coefficient_with_scattering_by_density_of_states_microvolt_per_K": {"300 K": [564, 367, 184, 71], "600 K": [682, 484, 290, 122], "900 K": [733, 541, 344, 158]}, "seebeck_coefficient_by_axis_microvolt_per_K": {"a": {"300 K": [659, 462, 272, 113], "600 K": [756, 558, 361, 172], "900 K": [796, 598, 400, 205]}, "c": {"300 K": [617, 420, 227, 54], "600 K": [696, 497, 300, 114], "900 K": [750, 553, 356, 169]}}, "conductivity_over_relaxation_time_1e18_per_ohm_m_s": {"300 K": [0.018, 0.18, 1.8, 16], "600 K": [0.016, 0.16, 1.6, 15], "900 K": [0.014, 0.14, 1.3, 13]}, "conductivity_over_relaxation_time_by_axis_1e18_per_ohm_m_s": {"a": {"300 K": [0.023, 0.23, 2.3, 22], "600 K": [0.021, 0.21, 2.1, 20], "900 K": [0.019, 0.19, 1.9, 18]}, "c": {"300 K": [0.0077, 0.076, 0.72, 4.3], "600 K": [0.0045, 0.045, 0.43, 3.1], "900 K": [0.0031, 0.03, 0.3, 2.4]}}, "undoped_seebeck_coefficient_microvolt_per_K": {"900 K": -584}, "undoped_seebeck_coefficient_with_scattering_by_density_of_states_microvolt_per_K": {"900 K": -915}, "undoped_seebeck_coefficient_by_axis_microvolt_per_K": {"a": {"900 K": -472}, "c": {"900 K": -877}}, "undoped_conductivity_over_relaxation_time_1e18_per_ohm_m_s": {"900 K": 0.00038}, "undoped_conductivity_over_relaxation_time_by_axis_1e18_per_ohm_m_s": {"a": {"900 K": 0.00041}, "c": {"900 K": 0.00032}}, "undoped_carriers_of_each_sign_per_cm3": {"900 K": 5000000000000000.0}, "fermi_level_below_the_valence_band_top_eV": {"300 K": [-0.12, -0.06, 0.0, 0.1], "600 K": [-0.32, -0.2, -0.08, 0.07], "900 K": [-0.53, -0.35, -0.17, 0.02]}, "conductivity_mass_in_electron_masses": {"300 K": [1.6, 1.6, 1.6, 1.7], "600 K": [1.8, 1.8, 1.8, 1.9], "900 K": [2.1, 2.1, 2.1, 2.2]}, "seebeck_mass_in_electron_masses": {"300 K": [3.4, 3.5, 3.6, 3.9], "600 K": [3.7, 3.7, 3.7, 3.6], "900 K": [3.4, 3.4, 3.4, 3.3]}, "highest_power_factor_over_relaxation_time_1e10_W_per_m_K2_s": {"300 K": 19, "600 K": 41, "900 K": 52}, "doping_at_that_power_factor_per_cm3": {"300 K": 7e+20, "600 K": 1e+21, "900 K": 1e+21}, "seebeck_coefficient_at_that_power_factor_microvolt_per_K": {"300 K": 133, "600 K": 168, "900 K": 203}, "gap_of_these_bands_eV": 1.64}, "structure": {"cell": {"a": 4.874, "c": 9.634}, "sites": [["Ag", "2a", 0, 0, 0], ["Ag", "4d", 0, 0.5, 0.25], ["P", "2b", 0, 0, 0.5], ["O", "8i", 0.1831, 0.1831, 0.4074]], "relaxed_in": "r²SCAN", "starting_structure": "a calculated one from the Open Quantum Materials Database"}, "ground_state": {"method": "r²SCAN", "program": "dft", "energy_above_hull_meV_per_atom": 35, "magnetic_order": "none"}, "notes_on_the_results": {"notes": ["The bands are r²SCAN's, corrected by a fit to HSE06's own levels at 56 k-points. Near the edges the fit misses a point that is left out of it by about 1 meV, on average.", "The bands have a gap of 1.64 eV, against a gap of 0.42 eV in r²SCAN with spin–orbit coupling.", "Within 0.3 eV of their top, the valence bands have maxima at a point near k = (0.54, 0, 0.01) (4 valleys, in one spin–orbit branch), at a point near k = (0.54, 0, 0.01) (4 valleys, in one spin–orbit branch, 0.04 eV lower) and at the zone-boundary point k = (0.5, 0.5, 0.5) (2 valleys, 0.24 eV lower). Here k is in the reciprocal axes of the conventional cell. Valleys with a barrier of under 15 meV between them count as one. Where the coupling parts the spins, a valley that is named for a point may lie beside it.", "The undoped values hang on the gap, and the coefficient above all on the assumption that electrons and holes have the same relaxation time. At 900 K they hold only for a perfect crystal, since a real one's defects can outnumber so few carriers. At 900 K the coefficient can be tens of μV/K off, since the sums count no state over 18 kT from the Fermi level. At 300 and 600 K the gap is too wide for the sums to give them.", "The highest power factor is sought among the dopings of 10¹⁷ to 10²¹ per cm³ that give the coefficient the carriers' own sign, and leave the Fermi level within 0.5 eV of the gap. At 600 and 900 K it is still rising at one of those limits.", "The remaining notes are on the crystal's structure and ground state.", "The crystal lies 35 meV per atom above another structure of this formula, one built by analogy with a form of Ag₃VO₄, in space group C2/c.", "Another structure of this formula, a measured one (COD 1007043) in space group P-43n, lies 23 meV per atom below the crystal."]}, "run_times": {"this_property": ["r²SCAN+SOC single point with band energies, 2 runs (8 atoms, 147 k-points): 14 s (bands at 48 k-points) and 19 s (bands at 110 k-points) on 16 vCPUs (Intel Xeon).", "r²SCAN+SOC single point with band energies, 2 runs (8 atoms, 147 k-points): 19 s (bands at 8 k-points) and 21 s (bands at 17 k-points) on 4 vCPUs (Intel Xeon).", "Gaussian-process model of a hybrid's correction to the bands, 3 runs: 1 to 2 s each on 4 vCPUs (AMD EPYC), summing to 4 s.", "HSE06+SOC single point with band energies, 2 runs (8 atoms, 32 k-points, light settings): 55 s (bands at 20 k-points) and 80 s (bands at 28 k-points) on 16 vCPUs.", "BoltzTraP2, band interpolation and Boltzmann transport (8 atoms, 12 bands, 135 irreducible k-points): 6 s on 4 vCPUs (AMD EPYC).", "BoltzTraP2, band interpolation and search for valleys (8 atoms, 12 bands, 135 irreducible k-points): 2 s on 4 vCPUs (AMD EPYC).", "Together these used 48 vCPU-minutes."]}}